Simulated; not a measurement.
{"formula": "MoO3", "space_group": "Pna2_1", "property": "lattice thermal conductivity", "of": {"temperature_K": 300}, "method": {"name": "the phonons' Boltzmann equation with three-phonon, four-phonon and isotope scattering, and wave-like tunnelling between branches, on forces from r²SCAN", "program": "The DFT code, phono3py 4.13 and FourPhonon 1.3, with our own scripts for the force constants", "known_error": "In our test of r²SCAN near 300 K on 44 crystals that are bonded in three dimensions, it lay typically 13% above single crystals' measured values and 50% above polycrystals', and one in ten was off by a factor of 2."}, "notes": ["The conductivity is a mean over directions, for the perfect lattice as it is at 0 K, whether or not that survives to this temperature.", "The force constants were fitted to the forces in 86 randomly displaced supercells, with Born charges found by perturbation theory with r²SCAN.", "The strongest bonds set the cubic forces' share, which says little of a loosely held atom.", "The carriers' medians are weighted by the heat that each mode carries, and that of the free path needn't be the product of the other two. These medians follow whichever modes still carry the heat, so more scattering can raise them.", "Branches are counted from the lowest at each wavevector.", "The phonons' mesh has 441 wavevectors, and a listed mode's share of the heat is that of all its equivalent wavevectors together. The modes nearest Γ also stand for the longer waves that the mesh misses, so their shares, and those of the lowest frequencies, depend on the mesh.", "Tunnelling between branches is in the conductivity, and is left out of the shares of the heat and of the medians.", "The grains' walls are taken to scatter every phonon. The values by axis within one grain have the bulk crystal's tunnelling.", "An element's sites are numbered in the order in which the structure lists them.", "Wavevectors q are in the reciprocal axes of the conventional cell.", "The remaining notes are on the crystal's structure and ground state.", "The gap in r²SCAN is typically 20 to 30% too narrow, by our tests."], "structure": {"cell": {"a": 5.587, "b": 5.423, "c": 7.164}, "sites": [["Mo", "4a", 0.0834, 0.006, 0], ["O", "4a", 0.0083, 0.9309, 0.2479], ["O", "4a", 0.1987, 0.2867, 0.4594], ["O", "4a", 0.2512, 0.7711, 0.5362]], "relaxed_in": "r²SCAN", "starting_structure": "a calculated one from the Alexandria database"}, "values": {"conductivity_W_per_m_K": 4.8, "conductivity_by_axis_W_per_m_K": {"a": 3.9, "b": 3.8, "c": 6.7}, "isotopically_pure_conductivity_W_per_m_K": 4.8, "conductivity_in_100_nm_grains_W_per_m_K": 4.2, "conductivity_by_axis_within_one_100_nm_grain_W_per_m_K": {"a": 3.5, "b": 3.2, "c": 6.0}, "frequency_below_which_heat_is_carried_in_100_nm_grains_cm-1": {"50%": 112, "90%": 618}, "percent_of_heat_by_the_lowest_three_branches_in_100_nm_grains": 41, "lattice_thermal_diffusivity_mm2_per_s": 2.2, "isochoric_heat_capacity_MJ_per_m3_K": 2.22, "heat_carriers": {"median_free_path_nm": 6.1, "median_speed_km_per_s": 2.8, "median_lifetime_ps": 2.3, "percent_of_heat_capacity_that_carries_half_the_heat": 6.1}, "frequency_below_which_heat_is_carried_cm-1": {"50%": 101, "90%": 601}, "percent_of_heat_by_frequency_cm-1": {"0 to 100": 50, "100 to 200": 23, "200 to 300": 7, "300 to 400": 6, "400 to 500": 2, "500 to 600": 2, "600 to 700": 5, "700 to 800": 2, "over 800": 3}, "percent_of_heat_by_branch": {"1": 15, "2": 20, "3": 13, "4": 6, "5": 3, "6": 3, "7 to 48": 40}, "modes_that_carry_the_most_heat": [{"branch": 2, "at": "q = (0, 0, 1/7)", "equivalent_wavevectors": 2, "frequency_cm-1": 23, "speed_km_per_s": 3.3, "lifetime_ps": 74, "percent_of_heat": 2.8}, {"branch": 2, "at": "q = (0, 1/9, 0)", "equivalent_wavevectors": 2, "frequency_cm-1": 24, "speed_km_per_s": 3.7, "lifetime_ps": 49, "percent_of_heat": 2.4}, {"branch": 3, "at": "q = (0, 1/9, 1/7)", "equivalent_wavevectors": 4, "frequency_cm-1": 49, "speed_km_per_s": 4.9, "lifetime_ps": 9.7, "percent_of_heat": 1.4}, {"branch": 1, "at": "q = (1/7, 1/9, 1/7)", "equivalent_wavevectors": 8, "frequency_cm-1": 36, "speed_km_per_s": 2.8, "lifetime_ps": 13, "percent_of_heat": 1.3}, {"branch": 1, "at": "q = (1/7, 1/9, 0)", "equivalent_wavevectors": 4, "frequency_cm-1": 28, "speed_km_per_s": 2.7, "lifetime_ps": 22, "percent_of_heat": 1.2}, {"branch": 2, "at": "q = (1/7, 1/9, 0)", "equivalent_wavevectors": 4, "frequency_cm-1": 37, "speed_km_per_s": 3.1, "lifetime_ps": 15, "percent_of_heat": 1.0}, {"branch": 3, "at": "q = (1/7, 1/9, 1/7)", "equivalent_wavevectors": 8, "frequency_cm-1": 59, "speed_km_per_s": 4.2, "lifetime_ps": 4.3, "percent_of_heat": 0.9}, {"branch": 3, "at": "q = (0, 0, 1/7)", "equivalent_wavevectors": 2, "frequency_cm-1": 38, "speed_km_per_s": 5.5, "lifetime_ps": 8.7, "percent_of_heat": 0.9}], "heat_capacity_weighted_anharmonic_linewidth_percent_of_frequency": 2.3, "cubic_forces_at_classical_thermal_displacements_percent_of_harmonic": 13, "four_phonon_percent_of_heat_carrying_phonons_scattering": 12, "tunnelling_percent_of_conductivity": 11}, "ground_state": {"method": "r²SCAN", "program": "dft", "energy_above_hull_meV_per_atom": 0, "magnetic_order": "none"}, "notes_on_the_results": {"notes": ["The conductivity would be 13% higher without four-phonon scattering, and 4% lower in the relaxation-time approximation.", "Our own correction for the longest sound waves, which phono3py's mesh samples poorly, gives 6% of the conductivity.", "Tunnelling isn't calculated again for the mean values without four-phonon scattering, with one isotope of each element and in grains, but is held at 0.54 W/(m K).", "By the fitted force constants, the lowest optical mode at Γ is 56 cm⁻¹, with 89% of its kinetic energy on O (48% on O2 and 37% on O3) and 11% on Mo; and the lowest mode of the waves that double the cell, at q = (0, 0, 1/2), is 54 cm⁻¹, with 65% of its kinetic energy on O (35% on O2 and 24% on O3) and 35% on Mo.", "A separate calculation of its harmonic spectrum, by frozen waves, found no imaginary mode at its own wavevectors."]}, "run_times": {"this_property": ["Drawing of randomly displaced supercells: 2 s on 4 vCPUs (AMD EPYC).", "r²SCAN single point, 60 runs: from 8 s (80 atoms, 4 k-points) to 20 s (80 atoms, 2×2×2 k-mesh) on 16 vCPUs (AMD EPYC), summing to 12 min.", "r²SCAN single point, 30 runs: from 17 s to 84 s (both of those: 64 atoms, 4 k-points) on 4 vCPUs, summing to 14 min.", "r²SCAN DFPT permittivity and Born charges with their ground state (16 atoms, 72 k-points, further k-points of its own for the field's response): 15 s on 16 vCPUs (AMD EPYC).", "phono3py and FourPhonon, phonon Boltzmann transport with three-phonon scattering and randomly sampled four-phonon processes, after a fit of force constants to given forces (16 atoms, 441 three-phonon q-points): 4.4 min on 16 vCPUs (AMD EPYC).", "Together these used 5.4 vCPU-hours."]}}